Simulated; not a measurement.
{"formula": "MgFeF6", "space_group": "P-1", "property": "dielectric response", "method": {"name": "r²SCAN+U (U = 2.5 eV on Fe) finite displacements for the vibrations and the Born charges, by forces and Berry phases, and HSE06 perturbation theory for the electronic permittivity, at 0 K, in its magnetic order", "program": "dft", "known_error": "In our tests of this method on magnetic insulators in which HSE06 gave a value, most of them with a U, the electronic permittivity was typically 5% from the measured one (12 crystals, whose mean errors reached 10%), and the static one typically 7% (15, many measured at room temperature, whose mean errors reached 21%)."}, "notes": ["Perturbation theory here doesn't take r²SCAN with spin, so the electronic permittivity is HSE06's, on the same structure.", "The indices and the reflectance, at normal incidence, hold well below the gap and above the vibrations, and the polarisability is by Clausius and Mossotti's relation. A single permittivity is a mean over directions, and the single index and the reflectance follow from the mean electronic permittivity. The principal indices are listed lowest first, and the birefringence is their spread.", "Tensors have x along a and y in the plane of a and b, and a Born tensor is that of the atom at its site's listed position, with a row for each direction of the field. An element's sites are numbered in the structure's order.", "The listed frequencies are harmonic, at Γ and transverse, with each degenerate set given once. Stability away from Γ wasn't calculated.", "The remaining notes are on the crystal's structure and ground state.", "In our tests on five chlorides and bromides, the gap in r²SCAN with a U was up to 1.5 eV too narrow. We have tested no fluoride, whose gap may be several eV too narrow.", "r²SCAN+U can choose the wrong magnetic order, or give one to a crystal that really has none.", "With a U, an order of the d orbitals can distort a crystal far more than it really does."], "caution": "Some of these results are doubtful; see the notes after them.", "values": {"static_permittivity": 6.38, "electronic_permittivity": 2.57, "ionic_permittivity": 3.81, "refractive_index": 1.6, "principal_refractive_indices": [1.545, 1.624, 1.639], "birefringence": 0.095, "reflectance_below_the_gap": 0.054, "electronic_polarisability_Å3_per_formula_unit": 7.87, "static_permittivity_tensor": [[5.69, 0.23, -0.89], [0.23, 6.45, 0.34], [-0.89, 0.34, 7.0]], "electronic_permittivity_tensor": [[2.59, 0.1, -0.05], [0.1, 2.52, 0.11], [-0.05, 0.11, 2.61]], "born_charges_e": [{"site": "Mg", "mean": 2.55, "tensor": [[2.31, 0.66, -0.18], [-0.54, 2.59, 0.06], [-0.23, 0.02, 2.75]]}, {"site": "Fe", "mean": 3.45, "tensor": [[3.52, -0.51, 0.22], [0.17, 3.32, -0.01], [0.16, -0.24, 3.5]]}, {"site": "F1", "mean": -0.93, "tensor": [[-1.21, -0.25, 0.68], [-0.16, -0.58, 0.25], [0.59, 0.32, -0.99]]}, {"site": "F2", "mean": -1.15, "tensor": [[-1.2, 0.35, -0.52], [0.39, -1.05, 0.34], [-0.46, 0.42, -1.2]]}, {"site": "F3", "mean": -0.92, "tensor": [[-0.5, -0.18, -0.18], [-0.05, -1.32, -0.61], [-0.09, -0.62, -0.93]]}], "infrared_active_frequencies_cm-1": [172, 188, 203, 251, 264, 276, 353, 361, 422, 537, 616, 620], "permittivity_that_each_adds": [0.39, 0.04, 0.55, 0.74, 0.45, 0.33, 0.21, 0.22, 0.06, 0.41, 0.21, 0.21], "other_optical_frequencies_cm-1": [117, 127, 187, 196, 291, 304, 322, 445, 596], "highest_polar_longitudinal_frequency_cm-1": 710}, "structure": {"cell": {"a": 4.94, "b": 4.984, "c": 5.225, "alpha": 63.48, "beta": 62.36, "gamma": 61.61}, "sites": [["Mg", "1a", 0, 0, 0], ["Fe", "1h", 0.5, 0.5, 0.5], ["F", "2i", 0.1473, 0.3828, 0.7374], ["F", "2i", 0.2539, 0.862, 0.2518], ["F", "2i", 0.3889, 0.7343, 0.7356]], "relaxed_in": "r²SCAN+U (U = 2.5 eV on Fe)", "starting_structure": "a calculated one from the Materials Project"}, "ground_state": {"method": "r²SCAN+U", "program": "dft", "energy_above_hull_meV_per_atom": 23, "magnetic_order": "antiferromagnetic"}, "notes_on_the_results": {"notes": ["Of the 3.81 that the ions add to the mean permittivity, 0.74 comes from the vibration at 251 cm⁻¹ (kinetic energy 48% Mg, 39% F and 14% Fe), 0.55 from that at 203 cm⁻¹ (76% F and 23% Mg) and 0.45 from that at 264 cm⁻¹ (53% F, 33% Mg and 14% Fe). The lowest vibration that adds 0.1 or more is at 172 cm⁻¹ (94% F), and adds 0.39. The polar vibrations' mean frequency, weighted by what each adds and taken over inverse squares, is 260 cm⁻¹.", "The lowest optical vibration's kinetic energy is 100% F, and the highest one's 62% F and 38% Fe.", "Where the gap without exact exchange is narrow or closed, as it is here, HSE06's electronic permittivity can be far off.", "The structure's symmetry forbids piezoelectricity.", "For comparison, the crystal was relaxed again and calculated wholly in PBEsol, with a U of 3.5 eV on Fe. Its volume there is 3.7% larger. Its gap on the k-mesh is then 0.61 eV. That gives a mean electronic permittivity of 3.12 and a static one of 7.41, with the lowest vibration at 97 cm⁻¹. That relaxation, and any run in PBEsol with phonons or Berry phases, count in this record's times, but not in its values.", "The remaining notes are on the crystal's structure and ground state.", "The crystal's relaxation began in space group R-3 with 8 atoms in the primitive cell, and didn't keep that symmetry."]}, "run_times": {"this_property": ["r²SCAN+U finite-difference Γ-point phonons with their ground state (16 atoms, 200 k-points, spin-polarised): 4.3 min on 16 vCPUs (AMD EPYC).", "r²SCAN+U single point with Berry-phase polarisation, 25 runs (16 atoms, 280 k-points, spin-polarised): 21 to 85 s each on 16 vCPUs, summing to 23 min.", "HSE06 single point (16 atoms, 48 k-points, spin-polarised): 5.6 min on 16 vCPUs (Intel Xeon).", "HSE06 DFPT permittivity and Born charges with their ground state (16 atoms, 48 k-points, further k-points of its own for the field's response, spin-polarised): 15 min on 32 vCPUs (Intel Xeon).", "PBEsol+U single point, 4 runs (16 atoms, spin-polarised): from 6 s (24 k-points, light settings) to 18 s (60 k-points) on 4 vCPUs (AMD EPYC), summing to 42 s.", "PBEsol+U single point, 2 runs (16 atoms, spin-polarised): 13 s (192 k-points) and 15 s (200 k-points) on 16 vCPUs (AMD EPYC).", "PBEsol+U search for the lowest filling of the orbitals, 2 runs (16 atoms, 18 k-points, spin-polarised, light settings): 5 to 10 s each on 4 vCPUs (AMD EPYC).", "PBEsol+U relaxation (16 atoms, 96 k-points, spin-polarised, 8 steps): 25 s on 16 vCPUs (AMD EPYC).", "PBEsol+U single point with band energies, 2 runs (16 atoms, 200 k-points, spin-polarised): 16 s (bands at 22 k-points) and 20 s (bands at 306 k-points) on 16 vCPUs (AMD EPYC).", "PBEsol+U DFPT Γ-point phonons, permittivity and Born charges with their ground state (16 atoms, 200 k-points, further k-points of its own for the field's response, spin-polarised): 81 s on 16 vCPUs (AMD EPYC).", "Together these used 18 vCPU-hours."]}}